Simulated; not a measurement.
{"formula": "Pt2RhGa", "space_group": "P4/mmm", "property": "relaxed structure and formation energy", "method": {"name": "r²SCAN", "program": "our DFT code", "known_error": "On alloys and other crystals with few anions or none in our tests, it missed measured formation enthalpies by 0.05 eV per atom and volumes by 1.5% on average. Its competing phases and elements may have used any of our builds. Put on one zero, their energies agreed within 0.13 meV per atom in nine of ten, but about one magnetic run in fifty ended in another state."}, "notes": ["A learned potential took the relaxation's first steps, and DFT finished it. No distortion of lower symmetry was looked for, except any that an order of spins or orbitals brings, so the crystal may be unstable against one.", "The values with spin–orbit coupling rest on a further run, with no atom moved. All the others leave it out. In our tests on six compounds, our DFT code and VASP differed by 0.01 eV per atom on average in the coupling's effect on the formation energy.", "The hull is built from a list of measured and predicted phases of these elements, in the same method. Most of those were relaxed by a learned potential and then loosely by DFT, which in a few left the potential's cell as it was.", "In our tests the cohesive energies of 22 transition metals missed by 0.4 eV per atom on average, and a compound carries its elements' errors in proportion.", "The states at the Fermi level are averaged over about 0.1 eV.", "The formation energy is relative to fcc Pt, fcc Rh and α-Ga."], "values": {"formation_energy_eV_per_atom": -0.418, "energy_above_hull_meV_per_atom": 27, "cohesive_energy_eV_per_atom": 5.33, "band_gap_eV": 0.0, "states_at_fermi_level_per_eV_per_atom": 0.66, "unenhanced_sommerfeld_coefficient_mJ_per_K2_per_mol_of_atoms": 1.57, "density_g_per_cm3": 16.06, "volume_Å3_per_atom": 14.54, "magnetic_order": "none", "formation_energy_with_spin_orbit_eV_per_atom": -0.403, "band_gap_with_spin_orbit_eV": 0.0, "states_at_fermi_level_with_spin_orbit_per_eV_per_atom": 0.69, "dimensions_of_bonding": 3, "is_polar": false, "nearest_neighbours_Å": {"Pt–Pt": 2.71, "Rh–Ga": 2.71}, "neighbours": {"Pt": "4 Pt at 2.71 Å, 4 Rh at 2.76 Å and 4 Ga at 2.76 Å [cuboctahedron]", "Rh": "4 Ga at 2.71 Å and 8 Pt at 2.76 Å [cuboctahedron]", "Ga": "4 Rh at 2.71 Å and 8 Pt at 2.76 Å [cuboctahedron]"}, "shortest_distances_of_other_pairs_Å": {"Rh–Rh": 3.83, "Ga–Ga": 3.83}, "lowest_mixture_of_other_formulas": [{"formula": "Pt3Ga", "space_group": "P4/mbm", "share_of_atoms": 0.5, "formation_energy_eV_per_atom": -0.48, "structure_is_from": "the Materials Project"}, {"formula": "RhPtGa", "space_group": "Pnma", "share_of_atoms": 0.375, "formation_energy_eV_per_atom": -0.548, "structure_is_by_analogy": true}, {"formula": "Rh", "share_of_atoms": 0.125}], "energy_above_that_mixture_meV_per_atom": 27}, "structure": {"cell": {"a": 3.833, "c": 3.96}, "sites": [["Pt", "2e", 0, 0.5, 0.5], ["Rh", "1a", 0, 0, 0], ["Ga", "1c", 0.5, 0.5, 0]], "relaxed_in": "r²SCAN", "before_relaxation": {"source": "a calculated one from the Alexandria database", "space_group": "P4/mmm", "cell": {"a": 3.872, "c": 3.99}, "sites": [["Pt", "2e", 0, 0.5, 0.5], ["Rh", "1a", 0, 0, 0], ["Ga", "1c", 0.5, 0.5, 0]]}}, "notes_on_the_results": {"notes": ["Another structure of this formula, one from Alexandria in space group Fmmm, lies 23 meV per atom below the crystal. That structure has a formation energy of −0.442 eV per atom and 14.6 Å³ per atom, and is listed with 8 atoms in its primitive cell. On its own mesh of k-points, that structure's gap is zero in r²SCAN.", "No lower state came from starting with parallel or opposed spins."]}, "run_times": {"relaxation_and_ground_state": ["The learned potential PET-MAD, first guess at the structure, which DFT may not use (4 atoms): 7 s on 4 vCPUs (AMD EPYC).", "Our DFT code, r²SCAN single point, 11 runs: from 5 s (4 atoms, 600 k-points, light settings) to 17 s (8 atoms, 384 k-points, spin-polarised, light settings) on 4 vCPUs, summing to 95 s.", "Our DFT code, r²SCAN relaxation (4 atoms, 600 k-points, 5 steps): 10 s on 4 vCPUs (Intel Xeon).", "Our DFT code, r²SCAN relaxation (4 atoms, 3,456 k-points, 4 steps): 7 s on 16 vCPUs (AMD EPYC).", "Our DFT code, r²SCAN single point with band energies (4 atoms, 700 k-points, bands at 333 k-points): 10 s on 4 vCPUs (Intel Xeon).", "Our DFT code, r²SCAN single point with density of states (4 atoms, 2,662 k-points): 16 s on 4 vCPUs (AMD EPYC).", "Our DFT code, r²SCAN+SOC single point with density of states (4 atoms, 2,662 k-points): 16 s on 16 vCPUs (AMD EPYC).", "Together these used 15 vCPU-minutes."]}}